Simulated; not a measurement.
{"material": "amorphous SiO₂/largely crystalline HfO₂ with an oxide layer of 75% Lu and 25% La", "family": "dipole layers between amorphous silica and largely crystalline hafnia", "design": {"dopant": "La", "codopant": "Lu", "share": 75}, "added_cations_1e14_per_cm2": {"La": 1.81, "Lu": 5.44}, "method": "Learned potentials made this structure. NEP89 quenched the two films, and PET-MAD relaxed them, and then, with every mass set to 25 u, melted the middle of the stack at 5000 K, held it at 3200 K for 4.5 ps, cooled it to 1400 K in 9 ps and then to 100 K, and relaxed it. r²SCAN at 500 eV (PAW, Γ point, dipole correction) then relaxed it for up to 12 steps, towards 0.12 eV/Å. Atoms tagged 0 stayed where the potentials put them, and those tagged 2 moved as one body. The undoped stacks' and crystalline oxides' values were calculated beforehand in the DFT code, with the same PAW files. A threshold shift is the vacuum step of a blank, which is the same stack with a layer of HfO₂, less this stack's.", "check_against_measurements": "This method missed its check: for six elements, differences between mean shifts were 0.32 V off, where 0.25 was allowed and predicting no change gives 0.44. That supports a large change's direction, and not its size. The other quantities are unchecked. No measured shift was compared for Lu.", "limits": "There is no silicon channel, gate metal or fixed charge, and the layer was put at the interface by hand. The potentials have no explicit long-range electrostatics. PET-MAD's energies favour large dipoles more than r²SCAN's do, so it probably exaggerates differences between layers. The slab's free faces can set its gap. The melt's height is fixed by an assumed volume for each oxide, which the added thickness mostly repeats.", "note": "This is one small glass. Its step scatters from glass to glass by 0.6 to 1.2 V, depending on the layer, so only the mean of many is a prediction. A state's shares are as the DFT code divides it among the atoms, and another division would give other shares.", "zero_of_the_shifts": "The blank only adds HfO₂ to HfO₂, which should shift nothing, yet its vacuum step lies 0.26 ± 0.05 V from that of the stack with no layer, for an unknown cause. So the zero of these shifts is unsure by about that much, and those from the blank were mostly more negative than the measured ones.", "threshold_shift_of_all_cells_V": {"mean": -0.294, "standard_error": 0.073, "cells": 128, "mean_from_the_stack_with_no_layer": -0.029}, "r2SCAN": {"vacuum_step_hafnia_less_silica_eV": 0.104, "slab_gap_eV": 3.544, "highest_filled_state_shares": {"Si": 0.0, "O": 0.95, "Hf": 0.05, "La": 0.01, "Lu": 0.0}, "lowest_empty_state_shares": {"Si": 0.02, "O": 0.17, "Hf": 0.01, "La": 0.78, "Lu": 0.03}, "threshold_shift_V": -2.196, "largest_force_left_eV_per_angstrom": 0.101, "dopants": {"La": {"effective_coordination_number": 5.89, "oxygen_bond_angstrom": 2.441, "share_of_its_oxygens_on_Si": 0.71, "share_of_its_oxygens_on_Hf": 0.71}, "Lu": {"effective_coordination_number": 4.86, "oxygen_bond_angstrom": 2.206, "share_of_its_oxygens_on_Si": 0.57, "share_of_its_oxygens_on_Hf": 0.48}}, "Si_O_Si_bridges": 36, "oxygens_on_one_Si": 24, "O_O_bonds": 0}, "structure_from_the_learned_potentials": {"cell_angstrom": [10.5, 10.5, 29.0], "elements": "Si O Si Si Si O O O O Si O O Si O O O O O Si O O Si O O Si Si O Si O Si O O O O Si O O Si O Si O O O Si Si O Si Si Si O Si O O O Si O O O O O O O O Si O O O O O Si O O O Hf Hf Hf Hf Hf Hf O Hf O Hf O O O O O Hf Hf O O O O Hf O O O Hf O O O O O Hf O O O O Hf Hf Hf Hf O O O O O O O O Hf O Hf O O O Hf O O O O Hf O O O O Hf O Hf O O Hf O O La Lu O O Lu Lu La O O O Lu O O O O Lu Lu O O", "tags": "11110110001110111110001100100110001001000111100100111100011001000011011112122121111121212221122221111212121121221211221111211221112211222222122211111111111111111111", "positions_angstrom": [[0.291, 7.17, 11.173], [3.142, 3.035, 14.443], [6.331, 9.218, 11.155], [2.613, 7.874, 9.316], [8.864, 7.868, 6.305], [7.622, 10.13, 11.717], [1.808, 7.634, 10.708], [5.533, 2.681, 6.642], [7.373, 4.471, 6.002], [2.384, 2.802, 8.858], [0.46, 5.52, 11.14], [9.301, 3.763, 10.165], [5.735, 4.759, 11.627], [10.433, 10.126, 8.533], [3.276, 9.371, 9.346], [8.833, 1.093, 9.806], [9.659, 7.662, 10.072], [3.302, 1.619, 9.675], [8.207, 7.437, 9.371], [9.747, 3.645, 5.353], [7.304, 3.575, 8.446], [9.928, 2.061, 5.733], [4.434, 5.168, 12.576], [2.152, 0.711, 14.557], [4.35, 5.27, 8.762], [6.373, 3.944, 7.153], [10.304, 7.639, 12.618], [0.784, 9.171, 7.521], [3.167, 4.187, 8.643], [1.569, 2.597, 18.812], [1.393, 5.212, 14.752], [6.188, 0.344, 5.623], [8.029, 0.079, 7.469], [1.421, 7.861, 8.206], [0.184, 3.938, 10.959], [2.064, 2.247, 7.394], [4.922, 0.519, 7.976], [6.253, 3.908, 15.752], [10.311, 8.581, 6.384], [8.949, 4.845, 6.135], [3.718, 6.763, 8.842], [4.175, 6.347, 15.242], [6.974, 5.507, 12.265], [8.507, 4.508, 8.986], [4.197, 0.209, 9.385], [1.906, 10.106, 6.838], [2.13, 1.106, 6.261], [8.773, 0.802, 11.39], [5.07, 1.144, 6.476], [5.334, 5.141, 7.494], [9.595, 10.234, 16.626], [5.798, 8.402, 12.39], [5.332, 10.385, 10.516], [7.867, 5.87, 9.53], [7.746, 10.481, 5.863], [3.649, 1.097, 5.678], [9.071, 6.394, 5.63], [5.208, 5.058, 10.098], [10.038, 0.229, 12.209], [9.815, 1.931, 7.362], [0.899, 1.515, 5.262], [5.637, 3.109, 11.634], [9.45, 4.824, 7.692], [9.256, 0.728, 8.301], [8.181, 7.773, 7.79], [7.981, 8.925, 5.423], [6.299, 3.107, 14.333], [8.237, 2.077, 12.207], [8.751, 1.072, 5.146], [3.606, 1.453, 14.517], [7.004, 8.32, 9.985], [1.306, 3.174, 10.004], [2.773, 3.476, 19.433], [6.909, 9.181, 23.425], [4.429, 7.286, 17.061], [8.659, 6.597, 22.326], [5.156, 1.346, 22.324], [3.558, 5.357, 19.653], [5.157, 6.595, 22.327], [7.19, 3.058, 16.76], [6.8, 5.467, 19.576], [8.702, 1.124, 20.246], [9.151, 3.293, 17.071], [3.055, 5.609, 17.564], [1.656, 10.476, 23.794], [10.303, 6.734, 18.14], [10.412, 5.189, 21.847], [3.544, 7.587, 18.976], [10.408, 9.184, 23.426], [1.657, 6.596, 22.33], [10.404, 10.438, 21.842], [1.233, 1.414, 19.894], [0.353, 9.649, 17.557], [3.405, 10.433, 21.84], [10.408, 3.932, 23.428], [6.908, 2.458, 22.036], [1.655, 2.782, 23.851], [5.157, 6.377, 20.352], [6.399, 10.238, 16.078], [5.304, 4.153, 19.282], [6.306, 6.56, 17.909], [8.659, 8.033, 23.853], [4.363, 1.275, 13.084], [5.157, 10.474, 23.796], [7.06, 10.319, 19.718], [10.408, 7.714, 22.036], [2.106, 2.009, 17.392], [8.265, 9.29, 16.55], [8.655, 10.475, 23.8], [3.054, 4.811, 15.68], [8.659, 1.346, 22.325], [3.408, 9.182, 23.424], [10.262, 10.349, 19.722], [1.657, 8.036, 23.854], [5.681, 8.907, 19.772], [2.604, 8.297, 16.724], [6.909, 10.432, 21.84], [3.407, 7.708, 22.038], [5.655, 8.451, 15.955], [9.856, 2.942, 15.089], [9.272, 5.165, 16.195], [6.44, 1.743, 13.043], [10.407, 2.466, 22.033], [3.857, 9.518, 19.938], [8.568, 6.411, 20.272], [6.908, 7.708, 22.037], [8.654, 5.224, 23.797], [1.528, 7.727, 18.398], [6.522, 0.532, 17.878], [3.648, 10.412, 18.244], [5.158, 2.782, 23.85], [3.404, 5.181, 21.844], [10.113, 5.377, 19.566], [8.709, 9.217, 19.365], [6.905, 5.182, 21.842], [3.406, 2.459, 22.036], [5.155, 5.223, 23.8], [3.406, 3.93, 23.427], [8.659, 2.783, 23.853], [1.655, 1.348, 22.322], [1.588, 6.177, 20.032], [5.158, 8.033, 23.85], [6.908, 3.93, 23.425], [1.657, 5.225, 23.807], [9.418, 1.201, 17.282], [4.732, 2.164, 18.26], [6.001, 6.736, 13.794], [7.136, 0.277, 14.312], [4.474, 0.824, 15.743], [0.223, 1.504, 13.856], [8.024, 6.878, 16.553], [3.273, 3.31, 12.12], [1.524, 9.117, 19.816], [0.284, 3.589, 18.52], [10.087, 10.264, 15.047], [8.961, 9.042, 13.545], [6.704, 5.416, 15.437], [8.021, 7.431, 14.461], [0.444, 3.283, 12.417], [5.163, 0.964, 20.243], [9.979, 4.913, 14.276], [2.296, 10.437, 16.664], [4.761, 3.776, 16.357], [8.421, 4.42, 18.733]]}, "structure_after_r2SCAN": {"cell_angstrom": [10.5, 10.5, 29.0], "elements": "Si O Si Si Si O O O O Si O O Si O O O O O Si O O Si O O Si Si O Si O Si O O O O Si O O Si O Si O O O Si Si O Si Si Si O Si O O O Si O O O O O O O O Si O O O O O Si O O O Hf Hf Hf Hf Hf Hf O Hf O Hf O O O O O Hf Hf O O O O Hf O O O Hf O O O O O Hf O O O O Hf Hf Hf Hf O O O O O O O O Hf O Hf O O O Hf O O O O Hf O O O O Hf O Hf O O Hf O O La Lu O O Lu Lu La O O O Lu O O O O Lu Lu O O", "tags": "11110110001110111110001100100110001001000111100100111100011001000011011112122121111121212221122221111212121121221211221111211221112211222222122211111111111111111111", "positions_angstrom": [[0.23, 7.187, 11.146], [2.754, 3.012, 14.315], [6.29, 9.172, 11.114], [2.608, 7.872, 9.328], [8.864, 7.868, 6.305], [7.664, 9.946, 11.652], [1.762, 7.65, 10.709], [5.533, 2.681, 6.642], [7.373, 4.471, 6.002], [2.384, 2.802, 8.858], [0.393, 5.54, 11.007], [9.252, 3.714, 10.133], [5.674, 4.788, 11.615], [10.433, 10.126, 8.533], [3.289, 9.366, 9.362], [8.786, 1.066, 9.787], [9.613, 7.73, 10.054], [3.277, 1.611, 9.664], [8.168, 7.445, 9.366], [9.747, 3.645, 5.353], [7.304, 3.575, 8.446], [9.928, 2.061, 5.733], [4.358, 5.268, 12.517], [1.914, 0.642, 14.4], [4.35, 5.27, 8.762], [6.373, 3.944, 7.153], [10.175, 7.588, 12.59], [0.784, 9.171, 7.521], [3.167, 4.187, 8.643], [1.091, 2.636, 18.653], [1.084, 5.219, 14.529], [6.188, 0.344, 5.623], [8.029, 0.079, 7.469], [1.421, 7.861, 8.206], [0.13, 3.953, 10.894], [2.064, 2.247, 7.394], [4.922, 0.519, 7.976], [5.909, 3.91, 15.643], [10.311, 8.581, 6.384], [8.949, 4.845, 6.135], [3.718, 6.763, 8.842], [3.851, 6.37, 15.124], [6.916, 5.468, 12.322], [8.495, 4.513, 8.977], [4.194, 0.218, 9.393], [1.906, 10.106, 6.838], [2.13, 1.106, 6.261], [8.663, 0.757, 11.368], [5.07, 1.144, 6.476], [5.334, 5.141, 7.494], [9.22, 10.288, 16.538], [5.683, 8.375, 12.325], [5.349, 10.423, 10.522], [7.887, 5.872, 9.549], [7.746, 10.481, 5.863], [3.649, 1.097, 5.678], [9.071, 6.394, 5.63], [5.242, 5.14, 10.074], [9.944, 0.296, 12.215], [9.815, 1.931, 7.362], [0.899, 1.515, 5.262], [5.458, 3.157, 11.542], [9.45, 4.824, 7.692], [9.256, 0.728, 8.301], [8.181, 7.773, 7.79], [7.981, 8.925, 5.423], [5.989, 3.153, 14.2], [7.98, 2.007, 12.095], [8.751, 1.072, 5.146], [3.317, 1.455, 14.37], [6.896, 8.269, 9.914], [1.277, 3.196, 9.963], [2.315, 3.509, 19.234], [6.39, 9.259, 23.267], [3.997, 7.377, 16.921], [8.14, 6.675, 22.168], [4.638, 1.423, 22.165], [3.068, 5.396, 19.492], [4.638, 6.673, 22.169], [6.814, 3.006, 16.63], [6.287, 5.56, 19.417], [8.187, 1.191, 20.084], [8.767, 3.33, 16.91], [2.652, 5.65, 17.402], [1.137, 10.554, 23.636], [9.781, 6.847, 17.981], [9.893, 5.266, 21.689], [3.05, 7.654, 18.814], [9.889, 9.262, 23.268], [1.138, 6.673, 22.172], [9.886, 10.516, 21.684], [0.762, 1.473, 19.755], [-0.066, 9.669, 17.478], [2.887, 10.511, 21.681], [9.889, 4.01, 23.27], [6.39, 2.536, 21.878], [1.136, 2.86, 23.693], [4.643, 6.434, 20.188], [6.038, 10.257, 15.918], [4.83, 4.225, 19.082], [5.859, 6.699, 17.77], [8.14, 8.111, 23.695], [4.096, 1.342, 12.942], [4.638, 10.552, 23.638], [6.564, 10.33, 19.588], [9.89, 7.792, 21.878], [1.575, 2.036, 17.216], [7.917, 9.33, 16.371], [8.137, 10.552, 23.642], [2.7, 4.86, 15.552], [8.14, 1.424, 22.167], [2.889, 9.259, 23.266], [9.759, 10.438, 19.58], [1.139, 8.113, 23.696], [5.162, 8.953, 19.669], [2.13, 8.318, 16.559], [6.391, 10.509, 21.682], [2.888, 7.786, 21.88], [5.227, 8.512, 15.744], [9.438, 2.99, 14.938], [9.032, 5.185, 16.089], [6.182, 1.764, 12.944], [9.888, 2.544, 21.875], [3.345, 9.591, 19.795], [8.066, 6.474, 20.115], [6.39, 7.786, 21.878], [8.136, 5.302, 23.639], [1.042, 7.814, 18.271], [6.071, 0.504, 17.734], [3.166, 10.442, 18.068], [4.639, 2.86, 23.692], [2.885, 5.259, 21.686], [9.613, 5.457, 19.415], [8.231, 9.271, 19.224], [6.386, 5.26, 21.684], [2.888, 2.537, 21.878], [4.637, 5.301, 23.642], [2.888, 4.008, 23.269], [8.14, 2.86, 23.695], [1.136, 1.425, 22.164], [1.078, 6.23, 19.838], [4.639, 8.111, 23.692], [6.389, 4.008, 23.267], [1.139, 5.303, 23.648], [9.03, 1.228, 17.236], [4.298, 2.181, 18.088], [5.772, 6.758, 13.802], [6.851, 0.284, 14.165], [4.21, 0.898, 15.597], [0.04, 1.622, 13.815], [7.782, 6.844, 16.602], [3.103, 3.441, 12.072], [1.042, 9.167, 19.719], [-0.21, 3.632, 18.429], [9.855, 10.352, 15.016], [8.795, 9.012, 13.545], [6.425, 5.411, 15.418], [7.889, 7.365, 14.443], [0.337, 3.301, 12.339], [4.648, 1.012, 20.076], [9.598, 5.044, 14.141], [1.826, 10.439, 16.483], [4.39, 3.804, 16.178], [7.942, 4.623, 18.438]]}, "run_times": ["melt and quench of 2 cells with the learned potential PET-MAD, 64 runs (164 atoms): 2,063 to 4,478 s each on 4 vCPUs (AMD EPYC, Intel Xeon).", "r²SCAN relaxation, 128 runs (164 atoms): 134 to 1,118 s each on 16 vCPUs (AMD EPYC, Intel Xeon).", "HSE06 single point, 4 runs (164 atoms): 460 to 933 s each on 16 vCPUs (AMD EPYC, Intel Xeon)."]}